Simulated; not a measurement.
{"formula": "BaSr2RhO6", "space_group": "P2_1/c", "property": "phonon spectrum", "method": {"name": "harmonic phonons by finite displacements in r²SCAN", "program": "Our DFT code for the forces and phonopy 4.13 for the interpolation, with our own scripts for the force constants and sums", "known_error": "In our tests of r²SCAN, 11 of 136 crystals with a measured structure had an imaginary mode, and in 7 crystals whose lowest mode was at 20i to 73i cm⁻¹, VASP's lay within 9 cm⁻¹ of it."}, "notes": ["The force constants are from frozen waves at 8 distinct wavevectors, on a superlattice that is at least 11 Å across.", "The LO–TO splitting is from Born charges and ε∞ found by perturbation theory in our DFT code with PBEsol+U, on the crystal as relaxed in PBEsol+U, with a U of 3.5 eV on Rh, so the longitudinal modes and the highest frequency are less sure than the rest.", "The zone's boundary is listed only where a wave doubles the cell.", "The dispersion's lines are in the reciprocal axes of the conventional cell, and run from Γ up to the wave that doubles the primitive cell. A point with * is interpolated, which is least sure for the lowest branches, and can make a real mode imaginary. At ζ = 0 the longitudinal modes have their shift for that direction.", "A negative frequency is an imaginary one.", "Wavevectors q are in the reciprocal axes of the conventional cell.", "The remaining notes are on the crystal's structure and ground state.", "r²SCAN can choose the wrong magnetic order, or give one to a crystal that really has none."], "caution": "Some of these results are doubtful; see the notes after them.", "values": {"has_imaginary_modes": true, "most_imaginary_frequency_cm-1": -82, "most_imaginary_at": "q = (1/2, 0, 0)", "highest_frequency_cm-1": 662, "optical_frequencies_at_gamma_cm-1": [37, 57, 68, 69, 82, 93, 94, 100, 104, 119, 119, 128, 135, 135, 135, 141, 150, 159, 163, 171, 173, 185, 193, 202, 204, 222, 232, 242, 244, 271, 287, 298, 324, 345, 347, 364, 364, 365, 389, 391, 397, 398, 406, 408, 423, 424, 469, 471, 475, 476, 500, 536, 538, 541, 563, 649, 660], "frequencies_at_zone_boundary_cm-1": {"q = (1/2, 0, 0)": [-82, -25, 17, 55, 69, 77, 77, 89, 91, 101, 106, 107, 110, 124, 128, 136, 142, 142, 149, 157, 163, 168, 169, 171, 178, 185, 187, 197, 237, 239, 239, 258, 292, 296, 303, 303, 357, 358, 360, 364, 373, 379, 383, 390, 409, 409, 409, 412, 425, 456, 462, 476, 498, 504, 524, 540, 641, 645, 649, 655], "q = (0, 1/2, 1/2)": [-54, -54, 66, 66, 68, 68, 73, 73, 87, 87, 112, 112, 122, 122, 139, 139, 141, 141, 150, 150, 168, 168, 168, 168, 177, 177, 200, 200, 226, 226, 239, 239, 294, 294, 319, 319, 355, 355, 358, 358, 377, 377, 386, 386, 398, 398, 410, 410, 444, 444, 471, 471, 497, 497, 547, 547, 642, 642, 643, 643], "q = (1/2, 1/2, 0)": [-45, -45, 53, 53, 70, 70, 86, 86, 86, 86, 100, 100, 109, 109, 125, 125, 135, 135, 152, 152, 165, 165, 170, 170, 189, 189, 197, 197, 231, 231, 248, 248, 293, 293, 306, 306, 360, 360, 367, 367, 380, 380, 381, 381, 394, 394, 419, 419, 454, 454, 480, 480, 518, 518, 566, 566, 582, 582, 650, 650], "q = (0, 1/2, 0)": [-3, -3, 53, 53, 72, 72, 80, 80, 99, 99, 103, 103, 122, 122, 132, 132, 139, 139, 143, 143, 152, 152, 176, 176, 184, 184, 200, 200, 226, 226, 239, 239, 289, 289, 319, 319, 353, 353, 362, 362, 371, 371, 392, 392, 396, 396, 418, 418, 448, 448, 469, 469, 524, 524, 535, 535, 629, 629, 646, 646], "q = (1/2, 0, 1/2)": [20, 20, 44, 44, 61, 61, 82, 82, 91, 91, 102, 102, 116, 116, 131, 131, 140, 140, 153, 153, 157, 157, 174, 174, 185, 185, 192, 192, 231, 231, 261, 261, 286, 286, 299, 299, 352, 352, 368, 368, 379, 379, 385, 385, 408, 408, 415, 415, 447, 447, 472, 472, 507, 507, 527, 527, 641, 641, 648, 648], "q = (0, 0, 1/2)": [36, 36, 38, 38, 51, 51, 77, 77, 88, 88, 109, 109, 120, 120, 129, 129, 136, 136, 147, 147, 163, 163, 178, 178, 190, 190, 201, 201, 228, 228, 243, 243, 286, 286, 312, 312, 349, 349, 364, 364, 380, 380, 396, 396, 406, 406, 416, 416, 435, 435, 481, 481, 491, 491, 535, 535, 614, 614, 654, 654], "q = (1/2, 1/2, 1/2)": [38, 38, 51, 51, 68, 68, 82, 82, 96, 96, 101, 101, 106, 106, 123, 123, 126, 126, 144, 144, 161, 161, 169, 169, 190, 190, 196, 196, 235, 235, 242, 242, 286, 286, 305, 305, 362, 362, 367, 367, 382, 382, 382, 382, 402, 402, 418, 418, 479, 479, 487, 487, 513, 513, 538, 538, 579, 579, 651, 651]}, "dispersion_cm-1": {"(ζ, 0, 0)": {"ζ = 0": [0, 0, 0, 37, 58, 68, 69, 82, 94, 97, 101, 104, 119, 119, 128, 135, 135, 135, 141, 150, 159, 171, 173, 179, 185, 202, 204, 205, 222, 232, 242, 248, 271, 287, 298, 324, 345, 347, 364, 365, 389, 391, 397, 398, 401, 408, 409, 423, 424, 469, 471, 475, 497, 501, 536, 541, 563, 605, 649, 660], "ζ = 1/4*": [-35, 15, 31, 50, 52, 72, 82, 86, 87, 93, 107, 108, 111, 118, 125, 129, 129, 144, 149, 154, 154, 161, 163, 182, 185, 193, 194, 200, 229, 232, 248, 256, 281, 294, 301, 310, 349, 353, 365, 367, 377, 382, 390, 393, 400, 409, 415, 416, 426, 457, 469, 480, 498, 504, 514, 551, 611, 622, 648, 659], "ζ = 1/2": [-82, -25, 17, 55, 69, 77, 77, 89, 91, 101, 106, 107, 110, 124, 128, 136, 142, 142, 149, 157, 163, 168, 169, 171, 178, 185, 187, 197, 237, 239, 239, 258, 292, 296, 303, 303, 357, 358, 360, 364, 373, 379, 383, 390, 409, 409, 409, 412, 425, 456, 462, 476, 498, 504, 524, 540, 641, 645, 649, 655]}, "(0, ζ, 0)": {"ζ = 0": [0, 0, 0, 43, 57, 69, 69, 83, 93, 95, 100, 104, 119, 119, 128, 135, 135, 141, 144, 152, 159, 163, 173, 175, 193, 197, 202, 204, 222, 232, 242, 244, 272, 287, 298, 324, 347, 364, 364, 365, 365, 389, 393, 397, 406, 407, 408, 423, 424, 469, 471, 476, 500, 523, 538, 541, 562, 592, 649, 660], "ζ = 1/4*": [15, 34, 35, 56, 57, 68, 78, 87, 89, 101, 103, 109, 120, 122, 122, 129, 131, 136, 141, 154, 160, 160, 168, 177, 184, 193, 202, 204, 227, 228, 238, 243, 280, 290, 307, 323, 348, 358, 361, 366, 371, 376, 393, 396, 398, 404, 410, 424, 433, 455, 465, 489, 504, 523, 530, 551, 590, 608, 648, 659], "ζ = 5/12*": [-10, 18, 49, 54, 66, 75, 79, 83, 99, 99, 103, 106, 117, 123, 129, 134, 134, 139, 140, 148, 153, 156, 175, 176, 182, 188, 200, 201, 226, 226, 238, 241, 287, 290, 315, 321, 351, 356, 359, 366, 369, 372, 392, 393, 394, 399, 415, 420, 444, 451, 466, 475, 515, 533, 533, 536, 622, 625, 645, 651], "ζ = 1/2": [-3, -3, 53, 53, 72, 72, 80, 80, 99, 99, 103, 103, 122, 122, 132, 132, 139, 139, 143, 143, 152, 152, 176, 176, 184, 184, 200, 200, 226, 226, 239, 239, 289, 289, 319, 319, 353, 353, 362, 362, 371, 371, 392, 392, 396, 396, 418, 418, 448, 448, 469, 469, 524, 524, 535, 535, 629, 629, 646, 646]}, "(0, 0, ζ)": {"ζ = 0": [0, 0, 0, 37, 66, 68, 69, 82, 94, 95, 102, 104, 119, 119, 128, 135, 135, 141, 147, 150, 159, 171, 173, 182, 185, 194, 202, 204, 222, 232, 242, 246, 271, 287, 298, 324, 345, 351, 364, 365, 384, 389, 391, 397, 398, 408, 413, 423, 424, 469, 471, 475, 482, 532, 536, 541, 563, 592, 649, 660], "ζ = 1/4*": [22, 27, 27, 42, 58, 66, 68, 73, 89, 95, 102, 111, 121, 121, 128, 130, 134, 143, 146, 150, 155, 171, 174, 181, 186, 193, 201, 202, 223, 236, 236, 247, 277, 289, 302, 321, 347, 351, 364, 365, 379, 390, 393, 394, 402, 408, 413, 422, 425, 454, 470, 485, 487, 507, 533, 537, 597, 602, 650, 659], "ζ = 1/2": [36, 36, 38, 38, 51, 51, 77, 77, 88, 88, 109, 109, 120, 120, 129, 129, 136, 136, 147, 147, 163, 163, 178, 178, 190, 190, 201, 201, 228, 228, 243, 243, 286, 286, 312, 312, 349, 349, 364, 364, 380, 380, 396, 396, 406, 406, 416, 416, 435, 435, 481, 481, 491, 491, 535, 535, 614, 614, 654, 654]}}, "density_of_states": {"bin_width_cm-1": 40, "percent_of_modes": [2, 7, 12, 12, 10, 5, 3, 6, 3, 11, 7, 4, 5, 3, 1, 2, 3], "percent_imaginary": 1.8}, "mean_frequency_cm-1": null, "zero_point_energy_meV_per_atom": null, "vibrational_entropy_J_per_K_mol_atoms": null, "isochoric_heat_capacity_J_per_K_mol_atoms": null}, "structure": {"cell": {"a": 5.813, "b": 6.309, "c": 10.204, "beta": 123.99}, "sites": [["Ba", "2a", 0, 0, 0], ["Sr", "4e", 0.2199, 0.0489, 0.7343], ["Rh", "2d", 0.5, 0, 0.5], ["O", "4e", 0.1902, 0.1603, 0.4662], ["O", "4e", 0.2598, 0.7493, 0.9113], ["O", "4e", 0.4069, 0.0808, 0.2926]], "relaxed_in": "r²SCAN", "starting_structure": "a calculated one from the Alexandria database"}, "ground_state": {"method": "r²SCAN", "program": "our DFT code", "energy_above_hull_meV_per_atom": 92, "magnetic_order": "antiferromagnetic"}, "notes_on_the_results": {"notes": ["There are imaginary modes at 4 of the 8 wavevectors that were calculated. The lowest calculated mode is 82i cm⁻¹ at q = (1/2, 0, 0). It has 43% of its kinetic energy on Ba, 41% on O and 16% on Sr. O moves furthest. So the crystal would distort at 0 K, unless zero-point motion prevents it. Heat can make such a structure stable, which harmonic phonons can't show.", "The optical frequencies at Γ are without the shift of the longitudinal modes, which takes none above the highest.", "The sums over the modes don't count as values, since they need every mode to be real. With every imaginary mode, which is 1.8% of all, taken as a real one of the same size, the sums over the zone give a mean frequency of 276 cm⁻¹, a zero-point energy of 51.4 meV per atom, and at 298 K an entropy of 26.4 and a heat capacity of 20.9 J/(K·mol of atoms). The lowest gap in the spectrum runs from 208 to 222 cm⁻¹.", "The forces are those of its calculated antiferromagnetic order at 0 K.", "The remaining notes are on the crystal's structure and ground state.", "Without a U, the gap in r²SCAN of a compound with moments on an open d shell can be several times too narrow.", "The ground state leaves out spin–orbit coupling, which is strong on Rh, and can change or remove the moments, and with them the order and any gap."]}, "run_times": {"this_property": ["Our DFT code, r²SCAN single point, 145 runs (spin-polarised): from 39 s (40 atoms, 96 k-points) to 6.3 min (80 atoms, 48 k-points) on 16 vCPUs, summing to 7.3 h.", "Our DFT code, PBEsol+U single point, 8 runs (40 atoms, spin-polarised): from 6 s (18 k-points) to 65 s (72 k-points) on 16 vCPUs, summing to 2.9 min.", "Our DFT code, PBEsol+U search for the lowest filling of the orbitals (40 atoms, 9 k-points, spin-polarised, light settings): 18 s on 4 vCPUs (Intel Xeon).", "Our DFT code, PBEsol+U relaxation (40 atoms, 32 k-points, spin-polarised, 6 steps): 99 s on 16 vCPUs (Intel Xeon).", "Our DFT code, PBEsol+U single point with band energies, 2 runs (40 atoms, 72 k-points, spin-polarised): 75 s (bands at 31 k-points) and 4.1 min (bands at 102 k-points) on 16 vCPUs (Intel Xeon).", "Our DFT code, PBEsol+U DFPT permittivity and Born charges with their ground state (40 atoms, 72 k-points, further k-points of its own for the field's response, spin-polarised): 2.8 min on 16 vCPUs (AMD EPYC).", "phonopy, phonon spectrum and thermal properties from given force constants (20 atoms): 6 s on 4 vCPUs (AMD EPYC).", "phonopy, phonon density of states from given force constants (20 atoms): 4 s on 4 vCPUs (AMD EPYC).", "phonopy, phonon dispersion from given force constants (20 atoms): 1 s on 4 vCPUs (AMD EPYC).", "Together these used 121 vCPU-hours."]}}